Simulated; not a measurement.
{"title": "Rh dissolved in NiSi₂", "series": ["Guests in NiSi₂, between the sites", "Guests in NiSi₂, on the Ni site", "Guests in NiSi₂, on the Si site", "Rh in silicides, between the sites", "Rh in silicides, on a metal's site", "Rh in silicides, on a non-metal's site"], "method": "Plane-wave PAW DFT in our DFT code, in a neutral periodic cell of the ideal crystal, of fixed size, at 0 K, with no zero-point energy or spin–orbit coupling. The learned potentials PET-MAD-S 1.6 and PET-OMat-S 1.0 proposed starting structures, and give none of the values. r²SCAN relaxed them with quicker settings: a 2×2×2 k-mesh, a smearing of 0.2 eV, coarser grids, larger cores for a host's late metals, and plane waves that fade out around 390 eV. r²SCAN's energies are single points at those structures, on a 5×5×5 mesh (interpolated from a coarser one) with that cutoff at 510 eV and a search for lower electronic and magnetic states, and are extrapolated from a smearing of 0.1 eV to none. PBEsol, RPBE and optB86b-vdW gave single points on the coarse mesh, with spin only where r²SCAN has moments and with those structures stretched to each one's own lattice, and take r²SCAN's correction for the mesh.", "definitions": "A solution energy is that of putting one guest atom in the crystal, and is positive where that costs energy. The guest comes from face-centred cubic Rh. A removed host atom goes to a reservoir at either of two limits. Each is where the host meets that pure element (face-centred cubic Ni; diamond-cubic Si) or, if that comes first, where the other element's vacancies cost nothing. Each method has its own limits, which are named as in r²SCAN. These are outer bounds, which ignore antisites, the host's other compounds and any that the guest would form. A relaxation volume is by how much the defect would swell a free crystal, from the cell's pressure. The strain energy is roughly what that swelling would take off the solution energy, and hasn't been taken off. A route's highest saddle includes the making of any vacancy, and so is its activation energy in equilibrium, along its easiest direction. Routes and sites that aren't listed aren't compared, and may be lower.", "known_errors": "These solution energies haven't been checked against measurements. Interstitials' barriers in compounds haven't been checked against measurements. In compounds, activation energies were on average 51% off the measured ones, and 9 of 10 were too high. That misses our mark for the values. In tests, a final mesh 1.6 times as dense moved 9 solution energies by 0.03 eV on average (0.9% of their size, and 0.06 eV at most). Cells of twice the size moved 15 solution energies by 0.05 eV on average (1.4% of their size, and 0.19 eV at most). VASP in our DFT code's place moved 9 solution energies by 0.01 eV on average (0.3% of their size, and 0.03 eV at most).", "doubts": ["Some of these results are doubtful; see the notes after them."], "host": {"name": "NiSi₂", "structure": "fluorite", "space_group": "Fm-3m (225)", "r²SCAN lattice constants, Å": [5.386, 5.386, 5.386], "r²SCAN bulk modulus, GPa": 161, "supercell": "192 sites, at least 15.23 Å from their images", "formation energy, eV per atom": {"r²SCAN": -0.35, "PBEsol": -0.45, "RPBE": -0.31, "optB86b-vdW": -0.33}, "r²SCAN mean Bader charges, e": {"Ni": -0.97, "Si": 0.49}, "r²SCAN chemical potentials, in eV from the pure elements'": {"Ni-rich (where Si vacancies cost nothing)": {"Ni": -0.71, "Si": -0.17}, "Si-rich": {"Ni": -1.05, "Si": 0.0}}}, "sites": {"on the Ni site": {"solution energy, eV": {"against pure Ni": {"r²SCAN": -0.73, "PBEsol": -0.56, "RPBE": -0.62, "optB86b-vdW": -0.55}, "Ni-rich (where Si vacancies cost nothing)": {"r²SCAN": -1.44, "PBEsol": -0.56, "RPBE": -0.62, "optB86b-vdW": -0.55}, "Si-rich": {"r²SCAN": -1.78, "PBEsol": -1.92, "RPBE": -1.56, "optB86b-vdW": -1.53}}, "agreement": "r²SCAN, PBEsol, RPBE and optB86b-vdW put its value against pure Ni from -0.73 to -0.55 eV, a spread of 25% of r²SCAN's value.", "in r²SCAN": {"guest's nearest atoms' distances, Å": {"Si": [2.41, 2.41, 2.41, 2.41, 2.41, 2.41, 2.41, 2.41]}, "guest's Bader charge, e": -1.59, "guest's Bader volume, Å³": 18.9, "guest's moment, μB": 0.0, "relaxation volume, Å³": 5.1, "those distances in the perfect crystal, Å": {"Si": [2.33, 2.33, 2.33, 2.33, 2.33, 2.33, 2.33, 2.33]}, "guest's distance from the site, Å": 0.0, "largest move of a host atom, Å": 0.08, "strain energy of the fixed cell, eV": 0.01, "atoms around the guest (x y z from it, Å)": "Si 1.39 1.39 1.39; Si -1.39 -1.39 -1.39; Si 1.39 -1.39 -1.39; Si 1.39 1.39 -1.39; Si 1.39 -1.39 1.39; Si -1.39 1.39 1.39; Si -1.39 -1.39 1.39; Si -1.39 1.39 -1.39"}}, "on the Si site": {"solution energy, eV": {"against pure Si": {"r²SCAN": -1.34, "PBEsol": -0.92, "RPBE": -0.77, "optB86b-vdW": -0.89}, "Ni-rich (where Si vacancies cost nothing)": {"r²SCAN": -1.51, "PBEsol": -1.6, "RPBE": -1.24, "optB86b-vdW": -1.38}, "Si-rich": {"r²SCAN": -1.34, "PBEsol": -0.92, "RPBE": -0.77, "optB86b-vdW": -0.89}}, "agreement": "r²SCAN, PBEsol, RPBE and optB86b-vdW put its value against pure Si from -1.34 to -0.77 eV, a spread of 43% of r²SCAN's value.", "in r²SCAN": {"guest's nearest atoms' distances, Å": {"Si": [2.52, 2.52, 2.52, 2.52, 2.52, 2.52], "Ni": [2.58, 2.58, 2.58, 2.58]}, "guest's Bader charge, e": -0.65, "guest's Bader volume, Å³": 17.0, "guest's moment, μB": 0.0, "relaxation volume, Å³": -3.8, "those distances in the perfect crystal, Å": {"Ni": [2.33, 2.33, 2.33, 2.33], "Si": [2.69, 2.69, 2.69, 2.69, 2.69, 2.69]}, "guest's distance from the site, Å": 0.0, "largest move of a host atom, Å": 0.25, "strain energy of the fixed cell, eV": 0.0, "atoms around the guest (x y z from it, Å)": "Si 2.52 0.00 0.00; Si 0.00 -2.52 0.00; Si 0.00 0.00 2.52; Si 0.00 0.00 -2.52; Si 0.00 2.52 0.00; Si -2.52 0.00 0.00; Ni -1.49 -1.49 -1.49; Ni 1.49 -1.49 1.49; Ni 1.49 1.49 -1.49; Ni -1.49 1.49 1.49"}}, "added, as an interstitial": {"solution energy, eV": {"r²SCAN": 0.2, "PBEsol": 0.03, "RPBE": 0.11, "optB86b-vdW": 0.2}, "agreement": "r²SCAN, PBEsol, RPBE and optB86b-vdW put it from 0.03 to 0.20 eV, a spread of 85% of r²SCAN's value.", "in r²SCAN": {"form": "The guest is on a site of Ni, 0.0 Å from its centre. An atom of Ni (2.8 Å from the guest) lies off the sites, 2.37 Å from an atom of Si.", "guest's nearest atoms' distances, Å": {"Si": [2.41, 2.41, 2.41, 2.41, 2.44, 2.44, 2.44, 2.44], "Ni": [2.77]}, "guest's Bader charge, e": -1.51, "guest's Bader volume, Å³": 18.3, "guest's moment, μB": 0.0, "relaxation volume, Å³": 11.3, "atoms around the guest (x y z from it, Å)": "Si 1.39 1.38 1.39; Si 1.39 1.38 -1.39; Si -1.39 1.38 1.39; Si -1.40 1.38 -1.39; Si -1.43 -1.36 -1.43; Si 1.43 -1.36 -1.43; Si 1.43 -1.36 1.43; Si -1.43 -1.36 1.43; Ni -0.01 -2.77 0.00", "strain energy of the fixed cell, eV": 0.03}}}, "compared": {"Ni-rich (where Si vacancies cost nothing)": {"lowest of these sites": {"r²SCAN": "Si site", "PBEsol": "Si site", "RPBE": "Si site", "optB86b-vdW": "Si site"}, "each route's highest saddle over the guest on its lowest site, eV": {"as an interstitial": {"r²SCAN": 4.55, "PBEsol": 4.34, "RPBE": 3.86, "optB86b-vdW": 4.14}, "by Ni vacancies": {"PBEsol": 7.0, "RPBE": 6.08, "optB86b-vdW": 6.39}, "by Si vacancies": {"r²SCAN": 1.95, "PBEsol": 1.93, "RPBE": 1.64, "optB86b-vdW": 1.79}}, "lowest of these routes": {"r²SCAN": "by Si vacancies", "PBEsol": "by Si vacancies", "RPBE": "by Si vacancies", "optB86b-vdW": "by Si vacancies"}}, "Si-rich": {"lowest of these sites": {"r²SCAN": "Ni site", "PBEsol": "Ni site", "RPBE": "Ni site", "optB86b-vdW": "Ni site"}, "each route's highest saddle over the guest on its lowest site, eV": {"as an interstitial": {"r²SCAN": 4.82, "PBEsol": 4.66, "RPBE": 4.18, "optB86b-vdW": 4.3}, "by Ni vacancies": {"PBEsol": 4.61, "RPBE": 4.52, "optB86b-vdW": 4.58}, "by Si vacancies": {"r²SCAN": 2.56, "PBEsol": 3.61, "RPBE": 2.9, "optB86b-vdW": 2.93}}, "lowest of these routes": {"r²SCAN": "by Si vacancies", "PBEsol": "by Si vacancies", "RPBE": "by Si vacancies", "optB86b-vdW": "by Si vacancies"}}}, "notes_on_the_results": {"doubts": ["In r²SCAN the guest and a vacancy on the Si sites still repel by 0.29 eV when 4.66 Å apart. If that comes from the cell's size, that site's solution, binding and activation energies are off by up to as much.", "The route by Ni vacancies has doubts, which its own record lists.", "The route by Si vacancies has doubts, which its own record lists."]}, "run_times": ["r²SCAN relaxation of the perfect supercell, in our DFT code (192 atoms): 103 s on 16 vCPUs (AMD EPYC).", "r²SCAN single points at the full cutoff, on the fine mesh with a search for lower electronic states, and on the coarse mesh, in our DFT code, 5 runs (192 to 193 atoms): 65 to 81 s each on one H100.", "single points in PBEsol, RPBE, optB86b-vdW, in our DFT code, 4 runs (192 to 193 atoms): 13 to 22 s each on one H100.", "relaxations of a reference crystal or molecule in each functional, in our DFT code, 8 runs (1 to 8 atoms): 6 to 19 s each on 8 vCPUs (AMD EPYC).", "a search for single sites' forms with the learned potential PET-MAD-S 1.6, which only proposes structures, 2 runs (192 atoms): 134 to 184 s each on 8 vCPUs (AMD EPYC, Intel Xeon).", "r²SCAN relaxations of one site, in our DFT code, 2 runs (192 atoms): 397 to 663 s each on 8 vCPUs (Intel Xeon 6975P-C, Intel Xeon Platinum 8488C).", "a search for forms and paths with the learned potential PET-MAD-S 1.6, which only proposes structures, 2 runs (193 atoms): 3,419 to 4,119 s each on 16 vCPUs (AMD EPYC, Intel Xeon).", "a stretch of the search for the lowest path, which is many r²SCAN relaxations and elastic bands, in our DFT code (193 atoms): 190 s on one H100."]}